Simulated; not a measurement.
{"formula": "MoGe2", "space_group": "Pnma", "property": "Seebeck coefficient against doping and temperature", "of": {"carriers": "holes"}, "method": {"name": "Boltzmann equation at a constant relaxation time, on r²SCAN's bands with spin–orbit coupling", "program": "The DFT code and BoltzTraP2 26.3.1", "known_error": "In our tests on six undoped semimetals at 300 K, it had the wrong sign in four, and missed the measured coefficients by 9 to 177 μV/K. In later tests with the DFT code on ScAs and WSi₂, whose bands overlap by over 1 eV, it had the right signs, and missed their small coefficients by up to 7 μV/K. Our only test on a doped crystal whose bands overlap by over 0.1 eV in r²SCAN was Cu₃SbSe₄, which is really a semiconductor, and there it missed measured coefficients by up to 340 μV/K. Our checks add no k-points between the lines that a note describes, so a value can occasionally be off by several times what they show, above all where many bands cross near an edge, as in a supercell."}, "notes": ["Each mass is that of one parabolic band with as many holes and the same conductivity or Seebeck coefficient. Those are of the holes alone, and count the undoped crystal's own among them.", "The values without an axis are for grains of all orientations side by side.", "While one sign of carrier conducts, the coefficient depends on how the relaxation time changes with energy, and not on its length. The second set of values has scattering in proportion to the density of states, which in doped crystals missed measurements by more, nearly always falling short, and sometimes had the wrong sign. Among undoped semimetals it had the measured sign in CoSi, NbP, NbAs, TaAs and ScAs, but on r²SCAN's bands not in Fe₂VAl.", "Doping only moves the Fermi level in the static crystal's bands, which is crude at 10²¹ per cm³. Phonon drag and polarons are left out, and whether the crystal can be so doped or so heated isn't calculated."], "caution": "Some of these results are doubtful; see the notes after them.", "values": {"net_doping_per_cm3": [1e+18, 1e+19, 1e+20, 1e+21], "seebeck_coefficient_microvolt_per_K": {"300 K": [3, 3, 6, 22], "600 K": [1, 2, 6, 33], "900 K": [-7, -7, -1, 34]}, "seebeck_coefficient_with_scattering_by_density_of_states_microvolt_per_K": {"300 K": [-23, -23, -22, 12], "600 K": [-39, -38, -36, -7], "900 K": [-50, -50, -48, -27]}, "seebeck_coefficient_by_axis_microvolt_per_K": {"a": {"300 K": [-27, -27, -26, 19], "600 K": [-40, -39, -36, 23], "900 K": [-46, -46, -42, 14]}, "b": {"300 K": [42, 42, 44, 34], "600 K": [66, 66, 69, 59], "900 K": [74, 74, 77, 75]}, "c": {"300 K": [-6, -6, -7, -7], "600 K": [-25, -24, -23, -13], "900 K": [-49, -49, -46, -27]}}, "conductivity_over_relaxation_time_1e18_per_ohm_m_s": {"300 K": [32, 32, 32, 41], "600 K": [35, 35, 35, 42], "900 K": [39, 39, 39, 43]}, "conductivity_over_relaxation_time_by_axis_1e18_per_ohm_m_s": {"a": {"300 K": [30, 29, 28, 25], "600 K": [33, 33, 32, 29], "900 K": [38, 38, 37, 34]}, "b": {"300 K": [32, 32, 35, 68], "600 K": [35, 35, 38, 66], "900 K": [39, 39, 41, 64]}, "c": {"300 K": [35, 34, 34, 29], "600 K": [36, 36, 35, 30], "900 K": [39, 39, 38, 32]}}, "undoped_seebeck_coefficient_microvolt_per_K": {"300 K": 3, "600 K": 1, "900 K": -7}, "undoped_seebeck_coefficient_with_scattering_by_density_of_states_microvolt_per_K": {"300 K": -23, "600 K": -39, "900 K": -50}, "undoped_seebeck_coefficient_by_axis_microvolt_per_K": {"a": {"300 K": -27, "600 K": -40, "900 K": -46}, "b": {"300 K": 42, "600 K": 66, "900 K": 74}, "c": {"300 K": -6, "600 K": -25, "900 K": -49}}, "undoped_conductivity_over_relaxation_time_1e18_per_ohm_m_s": {"300 K": 32, "600 K": 35, "900 K": 39}, "undoped_conductivity_over_relaxation_time_by_axis_1e18_per_ohm_m_s": {"a": {"300 K": 30, "600 K": 33, "900 K": 38}, "b": {"300 K": 32, "600 K": 35, "900 K": 39}, "c": {"300 K": 35, "600 K": 36, "900 K": 39}}, "undoped_carriers_of_each_sign_per_cm3": {"300 K": 2.8e+20, "600 K": 3.4e+20, "900 K": 4.3e+20}, "fermi_level_below_the_valence_band_top_eV": {"300 K": [0.17, 0.18, 0.19, 0.3], "600 K": [0.16, 0.17, 0.18, 0.3], "900 K": [0.15, 0.15, 0.17, 0.28]}, "conductivity_mass_in_electron_masses": {"300 K": [0.61, 0.61, 0.64, 0.82], "600 K": [0.69, 0.69, 0.71, 0.88], "900 K": [0.8, 0.81, 0.82, 0.99]}, "seebeck_mass_in_electron_masses": {"300 K": [1.1, 1.1, 1.1, 1.4], "600 K": [1.2, 1.2, 1.2, 1.3], "900 K": [1.2, 1.2, 1.2, 1.3]}, "highest_power_factor_over_relaxation_time_1e10_W_per_m_K2_s": {"300 K": 1.9, "600 K": 4.5, "900 K": 5.0}, "doping_at_that_power_factor_per_cm3": {"300 K": 1e+21, "600 K": 1e+21, "900 K": 1e+21}, "seebeck_coefficient_at_that_power_factor_microvolt_per_K": {"300 K": 22, "600 K": 33, "900 K": 34}, "overlap_of_these_bands_eV": 0.37}, "structure": {"cell": {"a": 6.349, "b": 3.462, "c": 8.575}, "sites": [["Mo", "4c", 0.2498, 0.25, 0.1711], ["Ge", "4c", 0.0632, 0.25, 0.8685], ["Ge", "4c", 0.1352, 0.25, 0.4597]], "relaxed_in": "r²SCAN", "starting_structure": "a measured one from the Crystallography Open Database"}, "ground_state": {"method": "r²SCAN", "program": "dft", "energy_above_hull_meV_per_atom": 0, "magnetic_order": "none"}, "notes_on_the_results": {"notes": ["The undoped crystal's own electrons and holes change the coefficient by 10 μV/K or more up to 10²¹ per cm³ at 300 K, up to 10²¹ at 600 K and up to 10²¹ at 900 K, and the second set's often at heavier doping and lower temperature too. Those values, of which some even have their sign reversed, hang on the overlap, and on giving electrons and holes the same relaxation time.", "The bands have an overlap of 0.37 eV, against an overlap of 0.39 eV without spin–orbit coupling. A narrow gap or an overlap can change much with the method, and these results with it.", "Within 0.3 eV of their top, the valence bands have maxima at a point near k = (0, 0, 0.33) (2 valleys). Here k is in the reciprocal axes of the conventional cell. Valleys with a barrier of under 15 meV between them count as one. Where two bands cross, the interpolation can make the crossing look like a valley.", "The sums count the calculated bands' states within 1.2 eV of the band edges, with BoltzTraP2's limit on the Fermi function's argument (fd._FD_XMAX) set to 60. For the second set, our script finds the mean squared velocity at each energy in bins of 0.005 meV, on up to eight randomly shifted k-meshes.", "BoltzTraP2 interpolated the bands from 1,584 k-points that symmetry leaves distinct, and misses further points near the edges by about 1 meV. The crystal's lattice planes lie up to 8.6 Å apart, so each k-point near a band edge was put on a line of 12 across the zone, at right angles to those planes. As a check, the sums were repeated with lines of half as many, and with a Fourier series that is smoother from one line to the next, and on a coarser mesh of the interpolated bands, each time with other random shifts. That changes the given tables of Seebeck coefficients and conductivities by 3% or less, with a coefficient's size taken as at least 86 μV/K and at most 500.", "If the real crystal has a gap, even HSE06 may leave it too narrow or closed, since the structure was relaxed without one, which can move the bonds that set it.", "The undoped values hang on the overlap, and the coefficient above all on the assumption that electrons and holes have the same relaxation time. At 300 and 600 K the two sets disagree even in its sign, so the bands alone don't settle it.", "The highest power factor is sought among the dopings of 10¹⁷ to 10²¹ per cm³ that give the coefficient the carriers' own sign, and leave the Fermi level within 0.5 eV of the overlap. At 300, 600 and 900 K it is still rising at one of those limits. At 300, 600 and 900 K its coefficient is under 100 μV/K in size, so the carriers' own conduction of heat would leave a poor thermoelectric."]}, "run_times": {"this_property": ["r²SCAN+SOC single point with band energies, 11 runs (12 atoms, 270 k-points): from 23 s (bands at 46 k-points) to 3.4 min (bands at 187 k-points) on 16 vCPUs, summing to 16 min.", "BoltzTraP2, band interpolation and Boltzmann transport, 4 runs (12 atoms, 10 bands): from 33 s to 92 s (both of those: 1,584 irreducible k-points) on 4 vCPUs (Intel Xeon), summing to 4.2 min.", "BoltzTraP2, band interpolation and search for valleys (12 atoms, 10 bands, 653 irreducible k-points): 23 s on 4 vCPUs (AMD EPYC).", "Together these used 4.5 vCPU-hours."]}}